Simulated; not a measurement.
{"series": "Permittivity and gap: rutile TiO₂ with 1 Al for Ti and 1 F for O in 8 formula units, in the lowest arrangement found, as a (001) film under biaxial strain", "what_changes": "the strain", "about": "These values are gathered from the members' own records, and the series may have further members that aren't given here. A pair of members is compared in the methods that have both. The methods disagree on it if two put it in opposite orders, each by more than any stated margin, and it's otherwise too close to tell if one is within that margin. Signs are counted likewise. A percentage is null where the mean size is within the margin. Agreement between methods doesn't show that they're right.", "quantities": [{"quantity": "1000 over the static permittivity normal to the film", "methods_and_checks": ["DFT in VASP at 0 K, in small ordered cells, from structures that the learned potential PET-MAD proposed. Each functional has its own relaxations. A ferroelectric cell's permittivity is that of one frozen domain. So a dopant or strain that makes it more polar can lower it here, and yet raise it at room temperature, by bringing the Curie point nearer. No such permittivity has a check against measurements. Of the checks against measurements that bear on such cells, r²SCAN+rVV10 passed 1 and missed 4, as the members' records say. It missed the check of changes with doping and alloying. A doped cell is one arrangement in one shape of cell, either of which can decide the sign of a change. Undoped rutile TiO₂ is much too soft here. Its permittivity in r²SCAN+rVV10 is about 270 along a and 440 along c, against a measured 90 and 167 at room temperature, and 115 and 251 at 4 K (Samara and Peercy). So it probably turns polar too readily with strain or dopants. In PBEsol even the stress-free crystal distorts, by its vibration at (½, ½, ¼), which the real one doesn't."], "members": [{"member": "−2%", "note": "By formal charges, its ions' shifts give a polarisation in µC/cm² of 8.6 in r²SCAN+rVV10, 9.3 in PBEsol and 8.1 in the LDA.", "r²SCAN+rVV10": 10.2, "PBEsol": 7.8, "LDA": 10.6}, {"member": "0%", "note": "By formal charges, its ions' shifts give a polarisation in µC/cm² of 9.2 in r²SCAN+rVV10, 10.3 in PBEsol and 9 in the LDA. Its own record lists a doubt.", "r²SCAN+rVV10": 8.5, "PBEsol": 5.9, "LDA": 8.8}, {"member": "+2%", "note": "By formal charges, its ions' shifts give a polarisation in µC/cm² of 9.8 in r²SCAN+rVV10, 11.1 in PBEsol and 10.1 in the LDA. Its own record lists a doubt.", "r²SCAN+rVV10": 6.8, "PBEsol": 4.0, "LDA": 6.5}], "agreement": {"margin": 0.3, "all methods": {"on_each_member's_sign": {"agree": 3, "disagree": 0}, "on_each_pair's_order": {"agree": 3, "disagree": 0}}, "PBEsol against r²SCAN+rVV10": {"on_each_member's_sign": {"agree": 3, "disagree": 0}, "on_each_pair's_order": {"agree": 3, "disagree": 0}, "mean_difference": -2.6, "mean_absolute_difference_as_percent_of_the_mean_size": 30.6, "mean_absolute_difference_in_changes_between_members_as_percent_of_their_mean_size": 11.8}, "LDA against r²SCAN+rVV10": {"on_each_member's_sign": {"agree": 3, "disagree": 0}, "on_each_pair's_order": {"agree": 3, "disagree": 0}, "mean_difference": 0.133, "mean_absolute_difference_as_percent_of_the_mean_size": 3.9, "mean_absolute_difference_in_changes_between_members_as_percent_of_their_mean_size": 20.6}}}, {"quantity": "1000 over the mean static permittivity", "methods_and_checks": ["DFT in VASP at 0 K, in small ordered cells, from structures that the learned potential PET-MAD proposed. Each functional has its own relaxations. A ferroelectric cell's permittivity is that of one frozen domain. So a dopant or strain that makes it more polar can lower it here, and yet raise it at room temperature, by bringing the Curie point nearer. No such permittivity has a check against measurements. Of the checks against measurements that bear on such cells, r²SCAN+rVV10 passed 1 and missed 4, as the members' records say. It missed the check of changes with doping and alloying. A doped cell is one arrangement in one shape of cell, either of which can decide the sign of a change. Undoped rutile TiO₂ is much too soft here. Its permittivity in r²SCAN+rVV10 is about 270 along a and 440 along c, against a measured 90 and 167 at room temperature, and 115 and 251 at 4 K (Samara and Peercy). So it probably turns polar too readily with strain or dopants. In PBEsol even the stress-free crystal distorts, by its vibration at (½, ½, ¼), which the real one doesn't."], "members": [{"member": "−2%", "note": "By formal charges, its ions' shifts give a polarisation in µC/cm² of 8.6 in r²SCAN+rVV10, 9.3 in PBEsol and 8.1 in the LDA.", "r²SCAN+rVV10": 11.6, "PBEsol": 9.8, "LDA": 11.8}, {"member": "0%", "note": "By formal charges, its ions' shifts give a polarisation in µC/cm² of 9.2 in r²SCAN+rVV10, 10.3 in PBEsol and 9 in the LDA. Its own record lists a doubt.", "r²SCAN+rVV10": 11.1, "PBEsol": 8.9, "LDA": 10.5}, {"member": "+2%", "note": "By formal charges, its ions' shifts give a polarisation in µC/cm² of 9.8 in r²SCAN+rVV10, 11.1 in PBEsol and 10.1 in the LDA. Its own record lists a doubt.", "r²SCAN+rVV10": 9.1, "PBEsol": 6.3, "LDA": 9.2}], "agreement": {"margin": 0.3, "all methods": {"on_each_member's_sign": {"agree": 3, "disagree": 0}, "on_each_pair's_order": {"agree": 3, "disagree": 0}}, "PBEsol against r²SCAN+rVV10": {"on_each_member's_sign": {"agree": 3, "disagree": 0}, "on_each_pair's_order": {"agree": 3, "disagree": 0}, "mean_difference": -2.27, "mean_absolute_difference_as_percent_of_the_mean_size": 21.4, "mean_absolute_difference_in_changes_between_members_as_percent_of_their_mean_size": 40.0}, "LDA against r²SCAN+rVV10": {"on_each_member's_sign": {"agree": 3, "disagree": 0}, "on_each_pair's_order": {"agree": 3, "disagree": 0}, "mean_difference": -0.1, "mean_absolute_difference_as_percent_of_the_mean_size": 2.8, "mean_absolute_difference_in_changes_between_members_as_percent_of_their_mean_size": 32.0}}}, {"quantity": "the permittivity between fields of ±1 MV/cm normal to the film", "methods_and_checks": ["DFT in VASP at 0 K, in small ordered cells, from structures that the learned potential PET-MAD proposed. Each functional has its own relaxations. Of the checks against measurements that bear on such cells, r²SCAN+rVV10 passed none and missed 1, as the members' records say. A doped cell is one arrangement in one shape of cell, either of which can decide the sign of a change."], "members": [{"member": "−2%", "r²SCAN+rVV10": 95.0, "PBEsol": 120.0, "LDA": 92.3}, {"member": "0%", "note": "Its own record lists a doubt.", "r²SCAN+rVV10": 111.0, "PBEsol": 144.0, "LDA": 108.0}, {"member": "+2%", "note": "Its own record lists a doubt.", "r²SCAN+rVV10": 133.0, "PBEsol": 172.0, "LDA": 134.0}], "agreement": {"margin": 4.0, "all methods": {"on_each_member's_sign": {"agree": 3, "disagree": 0}, "on_each_pair's_order": {"agree": 3, "disagree": 0}}, "PBEsol against r²SCAN+rVV10": {"on_each_member's_sign": {"agree": 3, "disagree": 0}, "on_each_pair's_order": {"agree": 3, "disagree": 0}, "mean_difference": 32.3, "mean_absolute_difference_as_percent_of_the_mean_size": 28.6, "mean_absolute_difference_in_changes_between_members_as_percent_of_their_mean_size": 36.8}, "LDA against r²SCAN+rVV10": {"on_each_member's_sign": {"agree": 3, "disagree": 0}, "on_each_pair's_order": {"agree": 3, "disagree": 0}, "mean_difference": -1.57, "mean_absolute_difference_as_percent_of_the_mean_size": 2.0, "mean_absolute_difference_in_changes_between_members_as_percent_of_their_mean_size": 10.5}}}, {"quantity": "the gap, in eV", "methods_and_checks": ["DFT in VASP at 0 K, in small ordered cells, from structures that the learned potential PET-MAD proposed. Each functional has its own relaxations, but for the hybrids and any G₀W₀, which are on the r²SCAN+rVV10 structures. Of the checks against measurements that bear on such cells, HSE06 passed 1 and missed none, as the members' records say. A doped cell is one arrangement in one shape of cell, either of which can decide the sign of a change."], "members": [{"member": "−2%", "r²SCAN+rVV10": 2.46, "PBEsol": 2.08, "LDA": 2.07, "HSE06": 3.68, "dielectric-dependent hybrid": 3.44}, {"member": "0%", "note": "Its own record lists a doubt.", "r²SCAN+rVV10": 2.43, "PBEsol": 2.07, "LDA": 2.04, "HSE06": 3.65, "dielectric-dependent hybrid": 3.45}, {"member": "+2%", "note": "Its own record lists a doubt.", "r²SCAN+rVV10": 2.47, "PBEsol": 2.13, "LDA": 2.07, "HSE06": 3.69, "dielectric-dependent hybrid": 3.53}], "agreement": {"margin": 0.02, "all methods": {"on_each_member's_sign": {"agree": 3, "disagree": 0}, "on_each_pair's_order": {"agree": 1, "disagree": 0, "too_close_to_tell": 2}}, "PBEsol against r²SCAN+rVV10": {"on_each_member's_sign": {"agree": 3, "disagree": 0}, "on_each_pair's_order": {"agree": 1, "disagree": 0, "too_close_to_tell": 2}, "mean_difference": -0.36, "mean_absolute_difference_as_percent_of_the_mean_size": 14.7, "mean_absolute_difference_in_changes_between_members_as_percent_of_their_mean_size": 100.0}, "LDA against r²SCAN+rVV10": {"on_each_member's_sign": {"agree": 3, "disagree": 0}, "on_each_pair's_order": {"agree": 2, "disagree": 0, "too_close_to_tell": 1}, "mean_difference": -0.393, "mean_absolute_difference_as_percent_of_the_mean_size": 16.0, "mean_absolute_difference_in_changes_between_members_as_percent_of_their_mean_size": 25.0}, "HSE06 against r²SCAN+rVV10": {"on_each_member's_sign": {"agree": 3, "disagree": 0}, "on_each_pair's_order": {"agree": 2, "disagree": 0, "too_close_to_tell": 1}, "mean_difference": 1.22, "mean_absolute_difference_as_percent_of_the_mean_size": 49.7, "mean_absolute_difference_in_changes_between_members_as_percent_of_their_mean_size": 0.0}, "dielectric-dependent hybrid against r²SCAN+rVV10": {"on_each_member's_sign": {"agree": 3, "disagree": 0}, "on_each_pair's_order": {"agree": 1, "disagree": 0, "too_close_to_tell": 2}, "mean_difference": 1.02, "mean_absolute_difference_as_percent_of_the_mean_size": 41.6, "mean_absolute_difference_in_changes_between_members_as_percent_of_their_mean_size": 200.0}}}]}